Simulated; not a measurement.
{"formula": "In5Al", "space_group": "I4/mcm", "property": "optical response and colour of a metal", "method": {"name": "r²SCAN", "program": "dft", "known_error": "In our tests on 21 metals, its reflectance near 633 nm missed the measured one by 4 percentage points in the median, but by 19 to 28 in copper, TiN and AuAl₂, and in an earlier test by 38 in VN."}, "notes": ["The spectrum is that of independent particles, without local fields or spin–orbit coupling. The free electrons' damping isn't calculated, but taken as 0.1 eV. The transitions between bands are smeared by 0.1 eV, and their lifetimes, which would smooth peaks and dips, are left out.", "A reflectance is a flat surface's at normal incidence, and the colour is that of its mirror reflection in daylight. They and ε are means over polarisations. The film is free-standing and has that mean ε, and the sunlight is AM1.5G. The sphere is far smaller than the wavelength, and a value for a range is a mean over photon energy.", "The lowest plasmon is taken as the first energy at which ε₁ rises through zero with an ε₂ under 2, or under 5 if that zero is sharp. The strongest peak of energy loss can lie far higher. Over 8 eV ε₁ often grazes zero, so the plasmon can be many eV wide, and another zero could have counted. Its energy hasn't been tested against measurement."], "values": {"unscreened_plasma_energy_of_free_electrons_eV": 7.19, "least_unscreened_plasma_energy_over_polarisations_eV": 6.69, "polarisation_of_plasmon_and_onset": "along c", "lowest_plasmon_eV": 11.37, "interband_onset_eV": null, "reflectance_percent": {"450 nm": 88, "550 nm": 87, "633 nm": 86, "650 nm": 87}, "permittivity_at_633_nm": {"ε1": -39, "ε2": 21}, "interband_ε2": {"0.5 eV": 165, "0.75 eV": 119, "1 eV": 85, "1.25 eV": 60, "1.5 eV": 40, "2 eV": 20, "3 eV": 5.7, "5 eV": 1.2}, "plasmonic_quality_−ε1/ε2_at_633_nm": 1.8, "colour_CIELAB": {"L*": 95, "a*": 0, "b*": -1, "C*": 1}, "sunlight_absorbed_by_an_opaque_piece_percent": 13, "daylight_through_a_10_nm_film_percent": 13, "width_of_hyperbolic_range_eV": 0.0, "absorption_of_a_small_sphere_in_water_um2_per_um3": {"400 to 700 nm": 4.4, "700 to 1350 nm": 1.2}, "mean_interband_ε2_from_800_to_2500_nm": 89}, "structure": {"cell": {"a": 7.024, "c": 12.415}, "sites": [["In", "4c", 0, 0, 0], ["In", "16l", 0.1528, 0.6528, 0.1377], ["Al", "4a", 0, 0, 0.25]], "relaxed_in": "r²SCAN", "starting_structure": "a calculated one from the Alexandria database"}, "ground_state": {"method": "r²SCAN", "program": "dft", "energy_above_hull_meV_per_atom": 78, "magnetic_order": "none"}, "notes_on_the_results": {"notes": ["The free electrons' plasma energy is 7.19 eV (6.7 across c and 8.1 along c). The plasmon is given for light polarised along c, where the crystal conducts best. With the transitions between bands, the lowest plasmon lies at 11.37 eV, where that polarisation's ε₁ rises through zero and ε₂, with the free electrons' part, is 0.08.", "For light polarised along c, the ε₂ of the transitions between bands is already over 1 at 0.3 eV, the lowest energy that is looked at, so no onset is given. But it falls under 1 higher up. Counting only energies below 5 eV, it stays there longest from 4.61 eV, and that stretch lasts up to 20 eV, as far as is looked. A clear window, in which it stays under 1 just above the plasmon, is looked for only where the plasmon lies under 5 eV.", "At 633 nm, depending on the polarisation, it reflects 85% across c and 89% along c, a contrast of 4 points.", "The absorption of a small sphere of it in water has no strong, clear peak between 0.5 and 5 eV, but rises to 81 μm² per μm³ by 5 eV. The sphere's plasmon needs ε₁ near −3.5 and a small ε₂."]}, "run_times": {"this_property": ["r²SCAN single point with independent-particle optics (12 atoms, 200 k-points, 100-point k-mesh for the optics, 157 bands, k·p interpolation between the k-points): 90 s on 4 vCPUs (Intel Xeon)."]}}